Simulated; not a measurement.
{"formula": "Na2Co(CO3)2", "space_group": "P-1", "property": "effective masses", "method": {"name": "r²SCAN+U without spin–orbit coupling or phonons, as the bare bands' conductivity masses, averaged over each edge's carriers at 300 K", "program": "The DFT code and BoltzTraP2 26.3.1"}, "notes": ["A carrier's mass is the harmonic mean over directions.", "The distance to the next band is the least at one k-point, among the states within 0.1 eV of the edge.", "The moments are held in their order, which a real crystal may have lost at 300 K. Another order, even of nearly the same energy, can halve or double a heavy mass.", "Values are capped at 50 mₑ. A heavier mass is only rough, and the interpolation's noise can make it far too light.", "These masses can depend strongly on the U, and with the same U two codes differed by a quarter in one of our tests. Real carriers in such a crystal may hop as small polarons, which are left out.", "The remaining notes are on the crystal's structure and ground state.", "The crystal's structure is within 0.1 Å of space group R-3.", "In our tests on oxides, the gap in r²SCAN with a U missed measured ones by 0.5 eV on average, and was about as often too wide as too narrow.", "r²SCAN+U can choose the wrong magnetic order, or give one to a crystal that really has none.", "With a U, an order of the d orbitals can distort a crystal far more than it really does."], "caution": "Some of these results are doubtful; see the notes after them.", "values": {"electron_mass_mₑ": "over 50", "electron_masses_by_direction_mₑ": {"at 2° from a": 46, "at 23° from the normal to the ac plane": "over 50", "at 9° from [1−1−1]": "over 50"}, "electron_density_of_states_mass_mₑ": 22, "effective_density_of_conduction_states_at_300_K_per_cm3": 2.7e+21, "distance_to_the_next_conduction_band_of_its_spin_eV": 0.63, "hole_mass_mₑ": 3.8, "hole_masses_by_direction_mₑ": {"at 8° from b": 2.7, "at 20° from the normal to the bc plane": 3.3, "at 5° from the normal to the ab plane": 10}, "hole_density_of_states_mass_mₑ": 3.9, "effective_density_of_valence_states_at_300_K_per_cm3": 1.9e+20, "distance_to_the_next_valence_band_of_its_spin_eV": 0.18}, "structure": {"cell": {"a": 4.921, "b": 4.924, "c": 6.124, "alpha": 66.76, "beta": 66.67, "gamma": 60.18}, "sites": [["Na", "2i", 0.1938, 0.1939, 0.4183], ["Co", "1a", 0, 0, 0], ["C", "2i", 0.4099, 0.4112, 0.7706], ["O", "2i", 0.187, 0.3508, 0.7648], ["O", "2i", 0.3013, 0.8105, 0.2347], ["O", "2i", 0.3498, 0.6997, 0.7652]], "relaxed_in": "r²SCAN+U (U = 2.3 eV on Co)", "starting_structure": "a calculated one, made by putting other elements into a structure from the Materials Project or the Crystallography Open Database and relaxing it with the learned potential PET-OMat"}, "ground_state": {"method": "r²SCAN+U", "program": "dft", "energy_above_hull_meV_per_atom": 3, "magnetic_order": "antiferromagnetic"}, "notes_on_the_results": {"notes": ["Electrons: 46.5 mₑ at 2° from a, 120 at 23° from the normal to the ac plane and 310 at 9° from [1−1−1], with a harmonic mean of 90. Their density-of-states mass, with all bands and valleys, is 22.5 mₑ. At the edge's own wavevector, the next band of its spin lies 0.79 eV higher. Among the states within 0.1 eV of the edge, that vertical distance falls to about 0.63 eV.", "The magnetic cell is twice as large as the crystal's primitive cell. That folds the bands, so the next band can be the same one, brought from another wavevector.", "The remaining notes are on the crystal's structure and ground state.", "The crystal's relaxation began in space group R-3 with 11 atoms in the primitive cell, and didn't keep that symmetry."], "on_the_method": {"known_error": "We have no test on magnets or on bands as narrow as its electrons' and holes', whose masses depend strongly on the functional and the U, and whose real carriers often hop as small polarons."}}, "run_times": {"this_property": ["r²SCAN+U single point with band energies, 4 runs (22 atoms, 168 k-points, spin-polarised): from 32 s (bands at 300 k-points) to 48 s (bands at 320 k-points) on 16 vCPUs, summing to 2.5 min.", "BoltzTraP2, band interpolation and Boltzmann transport (22 atoms, 10 bands, 401 irreducible k-points): 5 s on 4 vCPUs (Intel Xeon).", "Together these used 41 vCPU-minutes."]}}